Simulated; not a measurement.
{"formula": "Na2NpPuCl8", "space_group": "P2/m", "property": "electric field gradients and quadrupole couplings", "method": {"name": "r²SCAN+U (U = 1 eV on Np and 1 eV on Pu)", "program": "dft", "known_error": "In our tests on 74 crystals, none a known magnet or with a U, 83 quadrupole couplings lay typically 10% from the measured ones, but small ones can be far off, and in four salts with nearly degenerate d orbitals Fe's Mössbauer splittings were mostly 1.6 to 3 times too large."}, "notes": ["The gradients are for atoms at rest. Vzz is the tensor's principal value of largest size. A coupling is the size of eQVzz/h, for the isotope's tabulated quadrupole moment Q (Stone, IAEA, INDC(NDS)-0833, 2021). A site's number counts its element's sites in the structure's order.", "Spin–orbit coupling is left out, which can move the gradients at and beside Np and Pu. In our tests it moved some heavy elements' by next to nothing, and Bi's in Bi₂Se₃ by over half.", "The gradients are those of the magnetic state, whose order, uneven filling of the orbitals or slight distortion can give a site a gradient or an asymmetry that the structure's symmetry forbids. Where it makes a site's atoms differ, the largest is given. An NQR line leaves out the hyperfine field of that order, which would split it.", "The remaining notes are on the crystal's structure and ground state.", "The ground state's moments on neptunium and plutonium are the spins alone, without the orbital moments that spin–orbit coupling brings. The real moments on neptunium and plutonium, and their order, may be quite different, or they may vanish.", "r²SCAN+U can choose the wrong magnetic order, or give one to a crystal that really has none."], "caution": "Some of these results are doubtful; see the notes after them.", "values": {"sites": {"Na": {"Vzz_1e21_V_per_m2": 0.5, "asymmetry": 0.66, "isotope": "23Na", "quadrupole_coupling_size_MHz": 1.27, "highest_NQR_line_MHz": 0.677}, "Np": {"Vzz_1e21_V_per_m2": null}, "Pu": {"Vzz_1e21_V_per_m2": null}, "Cl1": {"Vzz_1e21_V_per_m2": -2.87, "asymmetry": 0.84, "Vzz_axis": "at 88° to its shortest bond (to Np)", "isotope": "35Cl", "quadrupole_coupling_size_MHz": 5.68, "highest_NQR_line_MHz": 3.15}, "Cl2": {"Vzz_1e21_V_per_m2": 4.29, "asymmetry": 0.57, "Vzz_axis": "towards a neighbouring Pu", "isotope": "35Cl", "quadrupole_coupling_size_MHz": 8.47, "highest_NQR_line_MHz": 4.46}, "Cl3": {"Vzz_1e21_V_per_m2": -5.53, "asymmetry": 0.12, "Vzz_axis": "at 88° to its shortest bond (to Pu)", "isotope": "35Cl", "quadrupole_coupling_size_MHz": 10.9, "highest_NQR_line_MHz": 5.48}}}, "structure": {"cell": {"a": 6.33, "b": 8.554, "c": 6.513, "beta": 92.01}, "sites": [["Na", "2i", 0, 0.2505, 0], ["Np", "1g", 0.5, 0, 0.5], ["Pu", "1h", 0.5, 0.5, 0.5], ["Cl", "2m", 0.2281, 0, 0.169], ["Cl", "2n", 0.229, 0.5, 0.1747], ["Cl", "4o", 0.2784, 0.251, 0.6616]], "relaxed_in": "r²SCAN+U (U = 1 eV on Np and 1 eV on Pu)", "starting_structure": "a calculated one from the Alexandria database"}, "ground_state": {"method": "r²SCAN+U", "program": "dft", "energy_above_hull_meV_per_atom": 50, "magnetic_order": "ferrimagnetic", "kind_of_order_is_decided_in_this_method": false}, "notes_on_the_results": {"notes": ["In 10²¹ V/m², Vzz comes out as +28.6 (asymmetry 0.53) at Np and +31.3 (asymmetry 0.92) at Pu. That isn't given as a value, since the f shell may be partly filled, and this calculation can't be relied on for which of its orbitals are filled.", "By Löwdin's projections, Cl1's p orbital along the axis of Vzz holds 1.90 electrons, and the two across it 1.84 each on average; Cl2's p orbital along the axis of Vzz holds 1.79 electrons, and the two across it 1.88 each on average; Cl3's p orbital along the axis of Vzz holds 1.87 electrons, and the two across it 1.78 each on average. These counts move charge from anions to cations, so they compare only between sites with like neighbours, and to about 0.03 electron. In our tests an imbalance of under 0.2 electron followed the gradient poorly.", "Where the asymmetry is near 1, Vzz's sign and axis say little.", "The remaining notes are on the crystal's structure and ground state.", "The magnetic order is undecided, since the lowest states are too close to rank with confidence.", "The gap depends on the order: in r²SCAN+U and on the same k-points, another state, with opposed spins and no net moment, has a gap that is 0.07 eV wider.", "The electrons with a U may settle in several states, and this is the lowest that a search found in this cell."]}, "run_times": {"this_property": ["r²SCAN+U single point with electric field gradients (12 atoms, 120 k-points, spin-polarised): 38 s on 16 vCPUs (Intel Xeon).", "r²SCAN+U single point (12 atoms, 120 k-points, spin-polarised): 37 s on 16 vCPUs (Intel Xeon).", "Together these used 20 vCPU-minutes."]}}